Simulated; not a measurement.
{"material": "Ag(001) on LiF(001) (rock salt structure)", "family": "metal films on oxides and halides", "design": {"metal": "Ag(001)", "substrate": "LiF(001)"}, "interface": "Ag(001) on LiF(001) (rock salt structure)", "metal_structure": "fcc", "model": "A clean film on a clean face, at 0 K. It is strained to a common cell with at least six of its atoms to a layer, and never to a smaller one or a multiple of that, even where the two lattices match, so it usually meets the face at many different sites. The work of adhesion is the work to part them, or twice the metal's surface energy if that is less. The contact angle follows from it by the Young–Dupré equation.", "method": "r²SCAN+rVV10 with PAW at 450 eV, in the DFT code. The learned potential PET-MAD searched for the face's reconstruction and the film's placing, and DFT relaxed the lowest that it found, with the ceramic's lower half held and the film's outer layers rigid. There is no dipole correction. Each material's crystal and surface energy, and an insulator's band edges, were calculated once beforehand, and aren't among this design's timed runs.", "check_against_measurements": {"summary": "The work of adhesion was compared with published wetting, mostly read at second hand (Harding 1970, Ogino 1973, Li 1992, Gladkikh 2015, and others). Nearly all is of liquid drops, whose works were divided by 0.78, the median ratio of the liquids' measured tensions to the calculated surface energies. On 46 pairs, changes were 0.73 J/m² off, against 0.84 for predicting none, but changes of substrate alone were no better than predicting none, and Fe, Co and Ni on silica came out about 1 J/m² too low. So the least change is supported only for a change of metal. A single contact angle, fitted to all pairs, does better, at 0.60. Pairs that reacted in the laboratory were left out, though some are allowed here, such as Ti on MgO. The angle was not scored, and the height and the barrier are unchecked. Three pairs that were found later, on Y₂O₃ and BaTiO₃, were missed by 0.4 to 0.6 J/m², and leave those figures nearly as they are. Only 16 of the listed crystals were compared, so the rest are unchecked, as are films of Sb, Bi and compounds.", "properties": {"work of adhesion": {"bar": "missed, with an error in a change of 0.73 J/m² where at most 0.45 was allowed, and 73% of signs right where 80% were needed", "least_change_taken_as_resolved": "0.8 J/m²"}}, "failed": {"a work of adhesion's change between two substrates": "an error in a change of 0.68 J/m², against a bar of 0.45 and 0.60 for predicting no change"}}, "known_limit": "The work to part is the strained film's, while the metal's surface energy is the unstrained one. The contact angle, the cap on the work of adhesion and any interface energy therefore mix the two, and may be biased where the strain changes the film's area by over 5%, as it does in this cell. The size of that bias wasn't calculated.", "work_of_adhesion_J_per_m2": 0.37, "work_to_part_J_per_m2": 0.37, "work_to_part_before_sides_relax_J_per_m2": 0.38, "work_to_part_by_PET_MAD_J_per_m2": 0.26, "given_back_as_sides_relax_J_per_m2": {"film": 0.0, "ceramic": 0.0}, "contact_angle_degrees": 136, "metal_surface_energy_J_per_m2": 1.29, "ceramic_surface_energy_mean_of_both_faces_J_per_m2": 0.54, "first_layer_above_highest_ceramic_atom_angstrom": 2.86, "first_layer_to_nearest_ceramic_atom": {"Ag–F": {"least_angstrom": 2.86, "mean_angstrom": 3.09, "film_atoms": 9, "film_atoms_near_the_least": 7, "near_means_within_angstrom": 0.35}, "Ag–Li": {"least_angstrom": 3.03, "mean_angstrom": 3.17, "film_atoms": 9, "film_atoms_near_the_least": 9, "near_means_within_angstrom": 0.35}}, "in_the_top_angstrom_of_a_cell_of_the_bare_face": "1 F and 1 Li", "area_angstrom2": 78.9, "film_principal_strains": [0.0277, 0.0277], "angle_as_laid_between_film_shortest_in_plane_bond_and_face_shortest_repeat_degrees": 18.4, "k_mesh": [3, 3, 1], "electron_barrier_with_HSE06_edges_eV": 5.93, "ceramic_HSE06_gap_on_its_mesh_eV": 11.8, "barrier_range_over_the_middle_atoms_eV": 0.04, "barrier_definition": "The bulk's HSE06 conduction edge, lined up on the electrostatic potential at the slab's middle atoms, less the slab's r²SCAN+rVV10 Fermi level. The range is the span of those atoms' line-ups. That span is between single sites of a thin, relaxed slab, and isn't the mean's error. In 173 test designs the innermost atoms alone moved the mean by at most about 0.25 eV.", "bulk_HSE06_and_r2SCAN_edges_seconds_on_16_CPUs": 9, "structure_relaxed_by_PET_MAD": {"cell_angstrom": [[2.81, 8.428, 0.0], [-8.428, 2.81, 0.0], [0.0, 0.0, 27.875]], "elements": ["F", "F", "F", "F", "F", "F", "F", "F", "F", "F", "Li", "Li", "Li", "Li", "Li", "Li", "Li", "Li", "Li", "Li", "F", "F", "F", "F", "F", "F", "F", "F", "F", "F", "Li", "Li", "Li", "Li", "Li", "Li", "Li", "Li", "Li", "Li", "F", "F", "F", "F", "F", "F", "F", "F", "F", "F", "Li", "Li", "Li", "Li", "Li", "Li", "Li", "Li", "Li", "Li", "F", "F", "F", "F", "F", "F", "F", "F", "F", "F", "Li", "Li", "Li", "Li", "Li", "Li", "Li", "Li", "Li", "Li", "F", "F", "F", "F", "F", "F", "F", "F", "F", "F", "Li", "Li", "Li", "Li", "Li", "Li", "Li", "Li", "Li", "Li", "Ag", "Ag", "Ag", "Ag", "Ag", "Ag", "Ag", "Ag", "Ag", "Ag", "Ag", "Ag", "Ag", "Ag", "Ag", "Ag", "Ag", "Ag", "Ag", "Ag", "Ag", "Ag", "Ag", "Ag", "Ag", "Ag", "Ag", "Ag", "Ag", "Ag", "Ag", "Ag", "Ag", "Ag", "Ag", "Ag"], "positions_angstrom": [[-4.215, 4.216, 5.5], [-4.215, 7.026, 5.5], [-4.215, 9.835, 5.5], [-1.405, 4.216, 5.5], [-1.405, 7.026, 5.5], [-4.215, 1.407, 5.5], [-7.024, 4.216, 5.5], [1.404, 4.216, 5.5], [1.404, 7.026, 5.5], [-1.405, 1.407, 5.5], [-5.619, 2.812, 5.559], [-5.619, 5.622, 5.559], [-5.619, 8.431, 5.559], [-2.809, 2.812, 5.559], [-2.809, 5.622, 5.559], [-2.809, 8.431, 5.559], [0.0, 0.003, 5.559], [0.0, 2.812, 5.559], [0.0, 5.622, 5.559], [0.0, 8.431, 5.559], [-5.619, 2.812, 7.512], [-5.619, 5.621, 7.512], [-5.619, 8.43, 7.512], [-2.809, 2.812, 7.512], [-2.809, 5.621, 7.512], [-2.809, 8.43, 7.512], [0.0, 0.002, 7.512], [0.0, 2.812, 7.512], [0.0, 5.621, 7.512], [0.0, 8.43, 7.512], [-4.214, 4.216, 7.5], [-4.214, 7.026, 7.5], [-4.214, 9.835, 7.5], [-1.404, 4.216, 7.5], [-1.404, 7.026, 7.5], [-4.214, 1.407, 7.5], [-7.023, 4.216, 7.5], [1.405, 4.216, 7.5], [1.405, 7.026, 7.5], [-1.404, 1.407, 7.5], [-4.214, 4.214, 9.497], [-4.214, 7.024, 9.497], [-4.214, 9.833, 9.497], [-1.405, 4.214, 9.497], [-1.405, 7.024, 9.497], [-4.214, 1.405, 9.497], [-7.024, 4.214, 9.497], [1.405, 4.214, 9.497], [1.405, 7.024, 9.497], [-1.405, 1.405, 9.497], [-5.619, 2.81, 9.497], [-5.619, 5.619, 9.497], [-5.619, 8.428, 9.497], [-2.81, 2.81, 9.497], [-2.81, 5.619, 9.497], [-2.81, 8.428, 9.497], [0.0, 0.0, 9.497], [0.0, 2.81, 9.497], [0.0, 5.619, 9.497], [0.0, 8.428, 9.497], [-5.624, 2.804, 11.546], [-5.618, 5.611, 11.532], [-5.622, 8.436, 11.534], [-2.807, 2.803, 11.524], [-2.815, 5.613, 11.515], [-2.822, 8.43, 11.529], [2.812, 8.434, 11.549], [0.012, 2.808, 11.532], [0.007, 5.627, 11.517], [0.0, 8.437, 11.525], [-4.215, 4.204, 11.466], [-4.222, 7.021, 11.466], [-4.222, 9.835, 11.472], [-1.399, 4.216, 11.466], [-1.414, 7.027, 11.466], [-1.414, 9.83, 11.466], [-7.02, 4.212, 11.472], [1.408, 4.218, 11.465], [1.402, 7.036, 11.466], [-1.399, 1.411, 11.467], [-4.193, 4.184, 13.576], [-4.226, 7.005, 13.562], [-4.238, 9.826, 13.611], [-1.388, 4.227, 13.536], [-1.423, 7.022, 13.533], [-1.417, 9.812, 13.579], [-7.002, 4.217, 13.613], [-7.014, 7.041, 13.566], [1.38, 7.058, 13.586], [-1.392, 1.436, 13.588], [-5.606, 2.779, 13.49], [-5.591, 5.61, 13.46], [-5.649, 8.432, 13.463], [-2.784, 2.81, 13.443], [-2.798, 5.596, 13.426], [-2.84, 8.386, 13.458], [2.795, 8.456, 13.494], [0.027, 2.854, 13.461], [-0.016, 5.651, 13.431], [-0.031, 8.441, 13.443], [-2.813, 6.092, 16.407], [-0.048, 5.016, 16.402], [-5.642, 6.974, 16.36], [-3.8, 3.311, 16.353], [-1.049, 2.212, 16.341], [-6.637, 4.184, 16.31], [-1.809, 8.894, 16.356], [0.945, 7.794, 16.345], [-4.637, 9.763, 16.314], [-3.747, 7.939, 18.313], [-0.933, 6.967, 18.321], [1.876, 6.0, 18.315], [-4.733, 5.117, 18.314], [-1.92, 4.138, 18.321], [0.889, 3.176, 18.312], [-5.641, 2.315, 18.299], [-2.828, 1.339, 18.323], [-0.022, 0.375, 18.294], [-2.832, 6.023, 20.338], [-0.022, 5.087, 20.338], [-5.641, 6.96, 20.338], [-3.768, 3.214, 20.338], [-0.959, 2.277, 20.338], [-6.578, 4.15, 20.338], [-1.895, 8.833, 20.338], [0.914, 7.896, 20.338], [-4.705, 9.769, 20.338], [-3.768, 7.896, 22.375], [-0.959, 6.96, 22.375], [1.851, 6.023, 22.375], [-4.705, 5.087, 22.375], [-1.895, 4.15, 22.375], [0.914, 3.214, 22.375], [-5.641, 2.277, 22.375], [-2.832, 1.341, 22.375], [-0.022, 0.404, 22.375]]}, "structure_relaxed_by_DFT": {"cell_angstrom": [[2.81, 8.428, 0.0], [-8.428, 2.81, 0.0], [0.0, 0.0, 27.875]], "elements": ["F", "F", "F", "F", "F", "F", "F", "F", "F", "F", "Li", "Li", "Li", "Li", "Li", "Li", "Li", "Li", "Li", "Li", "F", "F", "F", "F", "F", "F", "F", "F", "F", "F", "Li", "Li", "Li", "Li", "Li", "Li", "Li", "Li", "Li", "Li", "F", "F", "F", "F", "F", "F", "F", "F", "F", "F", "Li", "Li", "Li", "Li", "Li", "Li", "Li", "Li", "Li", "Li", "F", "F", "F", "F", "F", "F", "F", "F", "F", "F", "Li", "Li", "Li", "Li", "Li", "Li", "Li", "Li", "Li", "Li", "F", "F", "F", "F", "F", "F", "F", "F", "F", "F", "Li", "Li", "Li", "Li", "Li", "Li", "Li", "Li", "Li", "Li", "Ag", "Ag", "Ag", "Ag", "Ag", "Ag", "Ag", "Ag", "Ag", "Ag", "Ag", "Ag", "Ag", "Ag", "Ag", "Ag", "Ag", "Ag", "Ag", "Ag", "Ag", "Ag", "Ag", "Ag", "Ag", "Ag", "Ag", "Ag", "Ag", "Ag", "Ag", "Ag", "Ag", "Ag", "Ag", "Ag"], "positions_angstrom": [[-4.215, 4.216, 5.5], [-4.215, 7.026, 5.5], [-4.215, 9.835, 5.5], [-1.405, 4.216, 5.5], [-1.405, 7.026, 5.5], [-4.215, 1.407, 5.5], [-7.024, 4.216, 5.5], [1.404, 4.216, 5.5], [1.404, 7.026, 5.5], [-1.405, 1.407, 5.5], [-5.619, 2.812, 5.559], [-5.619, 5.622, 5.559], [-5.619, 8.431, 5.559], [-2.809, 2.812, 5.559], [-2.809, 5.622, 5.559], [-2.809, 8.431, 5.559], [0.0, 0.003, 5.559], [0.0, 2.812, 5.559], [0.0, 5.622, 5.559], [0.0, 8.431, 5.559], [-5.619, 2.812, 7.512], [-5.619, 5.621, 7.512], [-5.619, 8.43, 7.512], [-2.809, 2.812, 7.512], [-2.809, 5.621, 7.512], [-2.809, 8.43, 7.512], [0.0, 0.002, 7.512], [0.0, 2.812, 7.512], [0.0, 5.621, 7.512], [0.0, 8.43, 7.512], [-4.214, 4.216, 7.5], [-4.214, 7.026, 7.5], [-4.214, 9.835, 7.5], [-1.404, 4.216, 7.5], [-1.404, 7.026, 7.5], [-4.214, 1.407, 7.5], [-7.023, 4.216, 7.5], [1.405, 4.216, 7.5], [1.405, 7.026, 7.5], [-1.404, 1.407, 7.5], [-4.214, 4.214, 9.497], [-4.214, 7.024, 9.497], [-4.214, 9.833, 9.497], [-1.405, 4.214, 9.497], [-1.405, 7.024, 9.497], [-4.214, 1.405, 9.497], [-7.024, 4.214, 9.497], [1.405, 4.214, 9.497], [1.405, 7.024, 9.497], [-1.405, 1.405, 9.497], [-5.619, 2.81, 9.497], [-5.619, 5.619, 9.497], [-5.619, 8.428, 9.497], [-2.81, 2.81, 9.497], [-2.81, 5.619, 9.497], [-2.81, 8.428, 9.497], [0.0, 0.0, 9.497], [0.0, 2.81, 9.497], [0.0, 5.619, 9.497], [0.0, 8.428, 9.497], [-5.621, 2.805, 11.498], [-5.618, 5.613, 11.492], [-5.621, 8.434, 11.492], [-2.808, 2.803, 11.488], [-2.813, 5.614, 11.479], [-2.817, 8.432, 11.488], [2.811, 8.433, 11.5], [0.008, 2.807, 11.49], [0.005, 5.624, 11.481], [0.001, 8.436, 11.49], [-4.214, 4.206, 11.485], [-4.218, 7.022, 11.486], [-4.219, 9.835, 11.496], [-1.399, 4.213, 11.488], [-1.408, 7.026, 11.488], [-1.408, 9.831, 11.483], [-7.02, 4.212, 11.496], [1.409, 4.216, 11.486], [1.405, 7.032, 11.485], [-1.4, 1.408, 11.484], [-4.2, 4.194, 13.509], [-4.22, 7.011, 13.497], [-4.23, 9.828, 13.529], [-1.391, 4.22, 13.473], [-1.416, 7.022, 13.471], [-1.412, 9.819, 13.522], [-7.008, 4.214, 13.53], [-7.017, 7.033, 13.502], [1.391, 7.043, 13.516], [-1.395, 1.422, 13.526], [-5.608, 2.791, 13.481], [-5.6, 5.612, 13.462], [-5.636, 8.428, 13.464], [-2.789, 2.807, 13.452], [-2.801, 5.603, 13.431], [-2.828, 8.403, 13.456], [2.8, 8.443, 13.485], [0.02, 2.835, 13.461], [-0.008, 5.638, 13.434], [-0.021, 8.436, 13.454], [-2.824, 6.058, 16.428], [-0.041, 5.047, 16.422], [-5.645, 6.965, 16.395], [-3.794, 3.263, 16.386], [-1.013, 2.246, 16.383], [-6.614, 4.166, 16.36], [-1.844, 8.854, 16.392], [0.939, 7.839, 16.383], [-4.666, 9.759, 16.361], [-3.761, 7.916, 18.323], [-0.944, 6.963, 18.326], [1.864, 6.012, 18.322], [-4.725, 5.097, 18.321], [-1.914, 4.141, 18.326], [0.9, 3.194, 18.321], [-5.643, 2.292, 18.309], [-2.831, 1.338, 18.328], [-0.022, 0.389, 18.307], [-2.834, 6.022, 20.295], [-0.024, 5.085, 20.295], [-5.643, 6.958, 20.295], [-3.77, 3.212, 20.295], [-0.96, 2.276, 20.295], [-6.58, 4.149, 20.295], [-1.897, 8.831, 20.295], [0.912, 7.895, 20.295], [-4.706, 9.768, 20.295], [-3.77, 7.895, 22.333], [-0.96, 6.958, 22.333], [1.849, 6.022, 22.333], [-4.706, 5.085, 22.333], [-1.897, 4.149, 22.333], [0.912, 3.212, 22.333], [-5.643, 2.276, 22.333], [-2.834, 1.339, 22.333], [-0.024, 0.403, 22.333]]}, "run_times": ["search of a film's placings with PET-MAD (136 atoms): 66 s on 16 vCPUs (AMD EPYC).", "r²SCAN+rVV10 relaxation of a slab, 5 runs (36 to 136 atoms): 32 to 195 s each on 16 vCPUs (AMD EPYC, Intel Xeon).", "r²SCAN+rVV10 levels of a slab (136 atoms): 79 s on 16 vCPUs (Intel Xeon)."]}